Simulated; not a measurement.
{"material": "GaN with Sc on 50% of the cation sites, as a (0001) film at 0% biaxial strain", "series": ["GaN with n Sc on cation sites, in a cell of 48 formula units, as a film at 0% strain: the number n changes", "GaN with 24 Sc on cation sites, in a cell of 48 formula units, as a film: the strain changes"], "method": "Plane-wave PAW DFT in our DFT code, with static nuclei, in a neutral periodic cell of 48 formula units, Ga24Sc24N48. Structures were searched with the learned potential PET-MAD, which also proposed the steps, and relaxed on r²SCAN+rVV10's forces at the k-point (¼, ¼, ¼). Values in r²SCAN, PBEsol and LDA are each relaxed again in that functional, on its own lattice, and HSE06's are single points on the r²SCAN+rVV10 structures. Energies, gaps and charges are taken on four k-points that include Γ, after a search for lower electronic states, which also tries spin in the main method, and in the others if the gap is narrow. A gap is between the last filled and the first empty level there, a defect's included. The smooth cutoff is centred at 570 eV, or 510 eV in HSE06. The film is a bulk cell with no surfaces, whose plane is held at this strain from the same composition's stress-free wurtzite phase (positive is tensile). Its height is free. The cations are in one fixed quasi-random arrangement. Coordinations are Hoppe's effective ones, with their weighted bond lengths. The dopants' and vacancies' sites aren't searched again in the reversed state, so it can differ in energy. Uniform reversal is a climbing elastic band on which the columns of atoms along c are held in step. The atoms are otherwise free. A barrier is its top over the starting state. That top wasn't tested for a second unstable direction, so a lower way may lie beside it. The polarisation is half the charge that a reversal moves along c, by Berry phases. Those phases, and the images' and the reversed state's energies, are at (¼, ¼, ¼). The steepest slope is the field along c at which the band's own path would run downhill throughout. Nothing is relaxed in a field, so it only estimates the intrinsic coercive field. Real films switch by nuclei and moving walls, at lower fields. The free path holds no atoms, and its barrier depends on the cell's size. It was searched with PET-MAD, on which its way between the saddles rests. The other methods have only the saddle that is highest in the main one.", "known_errors": ["The checks against measurements give mean differences, for r²SCAN+rVV10 unless another method is named. Our marks were set beforehand. A value's is in brackets, and changes between compositions or stresses have to be within 50% of their size, with 80% going the right way.", "The polarisation, against the remanent one of AlScN, AlBN, AlYN, AlGdN, GaScN and ZnMgO films: 7% off on 15 values (mark 10%); the changes are 37% off; 6 of 6 go the right way. This met our marks.", "The steepest slope of a uniform reversal's energy against its polarisation, in stress-free cells, against alloy films' coercive fields: 4.0 times as large on 9 values (mark 50%). This missed our marks. In clamped AlScN it's 6 times. Films switch by nuclei and moving walls.", "That slope's relative changes, against those of coercive fields: the changes are 39% off; 12 of 14 go the right way. This met our marks.", "Barriers have no measured values. Other dopants weren't checked, nor the effects of vacancies.", "VASP's r²SCAN+rVV10 differs by 1% on 6 barriers (of 228 meV per formula unit on average).", "In undoped crystals, on 24 barriers (of 409 meV per formula unit on average), the differences from the RPA are 3% for r²SCAN+rVV10, 4% for r²SCAN, 8% for PBEsol, 4% for LDA and 2% for HSE06.", "The free path is searched twice, the second time harder, and the lower sound one is kept. ", "Our DFT code warns that the Berry phases' mesh is coarse, but 2×2×4 k-points changed 7 polarisations by 0.2% at most.", "Another quasi-random arrangement of the dopants changed 12 uniform barriers by 4% on average, and 19 meV per formula unit at most."], "starting_state": {"r²SCAN+rVV10": {"a_A": 3.383, "c_A": 5.098, "c_over_a": 1.507, "mean_u": 0.3997, "least_and_most_buckling_of_a_column_A": [0.4, 0.6], "volume_per_cation_site_A3": 25.26, "by_element": {"Ga": {"coordination": 4.0, "bond_A": 1.966, "bader_charge_e": 1.64}, "Sc": {"coordination": 4.0, "bond_A": 2.087, "bader_charge_e": 1.89}, "N": {"coordination": 3.9, "bond_A": 2.018, "bader_charge_e": -1.76}}, "mean_stress_in_the_plane_GPa": 0.0}, "gap_eV": {"r²SCAN+rVV10": 3.07, "HSE06": 3.85}}, "uniform_reversal": {"by the layered hexagonal structure": {"motion": "Each buckled layer flattens, and buckles the other way.", "barrier_meV_per_formula_unit": {"r²SCAN+rVV10": 172.9, "r²SCAN": 188.7, "PBEsol": 157.8, "LDA": 146.3, "HSE06": 183.2}, "polarisation_uC_per_cm2": {"r²SCAN+rVV10": 100.7, "r²SCAN": 102.9, "PBEsol": 101.0, "LDA": 99.4}, "steepest_slope_as_a_field_there_and_back_MV_per_cm": {"r²SCAN+rVV10": [15.6, 15.5], "r²SCAN": [16.5, 16.3], "PBEsol": [14.3, 14.1], "LDA": [14.0, 13.9]}, "reversed_state's_energy_meV_per_formula_unit": {"r²SCAN+rVV10": 1.8, "r²SCAN": 1.7, "PBEsol": 1.5, "LDA": 1.8}, "r²SCAN+rVV10": {"anions'_mean_travel_against_the_cations_A": 1.024, "effective_charge_of_an_anion_over_that_travel_e": -3.1, "images": {"charge_switched_uC_per_cm2": [0.0, 7.5, 18.0, 33.1, 53.0, 75.9, 100.6, 124.8, 147.7, 167.7, 183.0, 193.7, 201.4], "energy_meV_per_formula_unit": [0.0, 7.1, 28.3, 64.3, 111.5, 154.5, 172.2, 155.0, 112.7, 65.7, 29.8, 8.8, 1.8], "largest_force_left_eV_per_A": 0.03}}, "top": {"r²SCAN+rVV10": {"a_A": 3.383, "c_A": 4.701, "c_over_a": 1.39, "mean_u": 0.5001, "least_and_most_buckling_of_a_column_A": [-0.01, 0.0], "volume_per_cation_site_A3": 23.3, "by_element": {"Ga": {"coordination": 3.3, "bond_A": 1.906, "bader_charge_e": 1.67}, "Sc": {"coordination": 4.3, "bond_A": 2.075, "bader_charge_e": 1.87}, "N": {"coordination": 3.6, "bond_A": 1.981, "bader_charge_e": -1.77}}, "mean_stress_in_the_plane_GPa": -17.3}, "gap_eV": {"r²SCAN+rVV10": 1.77, "HSE06": 2.54}}}}, "lowest_free_path_found": {"search": "PET-MAD relaxed 10 paths, towards 1 reversed state. The one that was kept, by its r²SCAN+rVV10 top, began as the route by the layered hexagonal structure, taken by single columns. It has 16 high summits in PET-MAD, of which r²SCAN+rVV10 refined 1.", "barrier_meV_per_formula_unit": {"r²SCAN+rVV10": 64.7, "r²SCAN": 64.6, "PBEsol": 60.3, "LDA": 59.2, "HSE06": 63.2}, "r²SCAN+rVV10": {"barrier_eV_per_cell": 3.11, "barrier_over_the_lowest_uniform_one": 0.37, "columns_at_the_top": {"under a fifth of the way": 14, "on their way": 1, "over four fifths of the way": 9}}, "top": {"r²SCAN+rVV10": {"a_A": 3.383, "c_A": 5.067, "c_over_a": 1.498, "mean_u": 0.4773, "least_and_most_buckling_of_a_column_A": [-0.59, 0.6], "volume_per_cation_site_A3": 25.11, "by_element": {"Ga": {"coordination": 3.9, "bond_A": 1.953, "bader_charge_e": 1.64}, "Sc": {"coordination": 4.0, "bond_A": 2.082, "bader_charge_e": 1.89}, "N": {"coordination": 3.8, "bond_A": 2.008, "bader_charge_e": -1.76}}, "mean_stress_in_the_plane_GPa": -3.5}, "gap_eV": {"r²SCAN+rVV10": 2.73, "HSE06": 3.53}}}, "changes": {"from": "GaN with Sc on 50% of the cation sites, stress-free", "the barrier to uniform reversal by the layered hexagonal structure, in meV per formula unit": {"r²SCAN+rVV10": 94.1, "r²SCAN": 98.1, "PBEsol": 93.5, "LDA": 88.7, "HSE06": 95.3, "methods_agree_on_the_sign": "yes"}, "the barrier on the lowest free path found, in meV per formula unit": {"r²SCAN+rVV10": 11.0, "PBEsol": 11.6, "HSE06": 6.4, "methods_agree_on_the_sign": "yes among these, but there is no value in r²SCAN and LDA", "note": "The other case's record lists a doubt on this."}, "the polarisation that reverses by the layered hexagonal structure, in μC/cm²": {"r²SCAN+rVV10": -0.2, "r²SCAN": -0.1, "PBEsol": -0.3, "LDA": -0.2, "methods_agree_on_the_sign": "too close to tell"}}, "r²SCAN+rVV10_structure_at_the_top_by_the_layered_hexagonal_structure": {"cell_A": [[10.149, 0.0, 0.0], [0.0, 11.719, 0.0], [0.0, 0.0, 9.402]], "fractional_positions": {"Ga": "0.0003 0.0086 0.9682; 0.1601 0.2445 0.9748; 0.9969 0.0031 0.4780; 0.1616 0.2491 0.4752; 0.9912 0.1778 0.7196; 0.1556 0.4152 0.7241; 0.9988 0.6665 0.2191; 0.9903 0.4960 0.4691; 0.9948 0.6583 0.7267; 0.3396 0.1699 0.2241; 0.4934 0.4133 0.2258; 0.5078 0.2507 0.4820; 0.5079 0.9187 0.2222; 0.5092 0.9203 0.7276; 0.8344 0.2500 0.9865; 0.6783 0.0012 0.4766; 0.8321 0.2501 0.4676; 0.6730 0.1674 0.7314; 0.8327 0.4154 0.7238; 0.6667 0.4962 0.9781; 0.8351 0.9090 0.2211; 0.6698 0.4977 0.4743; 0.8334 0.7461 0.4751; 0.6737 0.6647 0.7264", "Sc": "0.9992 0.1610 0.2299; 0.1602 0.4084 0.2266; 0.9934 0.4927 0.9746; 0.1588 0.7559 0.9729; 0.1658 0.9243 0.2273; 0.1529 0.7496 0.4749; 0.1652 0.9255 0.7207; 0.3391 0.0056 0.9745; 0.5044 0.2534 0.9744; 0.3452 0.0086 0.4738; 0.3312 0.1756 0.7242; 0.5089 0.4190 0.7234; 0.3276 0.4941 0.9729; 0.5032 0.7479 0.9708; 0.3310 0.6666 0.2267; 0.3288 0.4913 0.4765; 0.5076 0.7539 0.4795; 0.3286 0.6671 0.7226; 0.6781 0.0003 0.9745; 0.6657 0.1627 0.2294; 0.8238 0.4179 0.2284; 0.8366 0.7471 0.9723; 0.6672 0.6640 0.2261; 0.8393 0.9169 0.7211", "N": "0.9878 0.9924 0.2287; 0.1763 0.2359 0.2332; 0.9955 0.1669 0.4709; 0.1493 0.4121 0.4644; 0.0002 0.0194 0.7181; 0.1505 0.2568 0.7169; 0.9961 0.1694 0.9791; 0.1607 0.4022 0.9866; 0.9941 0.5076 0.2159; 0.1565 0.7518 0.2266; 0.9866 0.6560 0.4771; 0.1638 0.9264 0.4739; 0.9954 0.4955 0.7286; 0.1513 0.7500 0.7212; 0.0018 0.6609 0.9690; 0.1614 0.9301 0.9744; 0.3505 0.0081 0.2266; 0.4946 0.2543 0.2199; 0.3369 0.1826 0.4867; 0.5098 0.4120 0.4870; 0.3457 0.9999 0.7228; 0.5144 0.2471 0.7361; 0.3250 0.1759 0.9615; 0.5055 0.4235 0.9622; 0.3345 0.4933 0.2277; 0.4983 0.7590 0.2264; 0.3304 0.6665 0.4776; 0.5184 0.9249 0.4796; 0.3196 0.4925 0.7220; 0.5124 0.7517 0.7235; 0.3281 0.6668 0.9712; 0.5068 0.9170 0.9701; 0.6748 0.9880 0.2206; 0.8333 0.2498 0.2327; 0.6691 0.1649 0.4708; 0.8306 0.4131 0.4714; 0.6688 0.0066 0.7305; 0.8290 0.2542 0.7211; 0.6773 0.1697 0.9891; 0.8205 0.4086 0.9813; 0.6483 0.4935 0.2322; 0.8414 0.7504 0.2185; 0.6754 0.6610 0.4661; 0.8374 0.9120 0.4821; 0.6806 0.5059 0.7200; 0.8347 0.7413 0.7289; 0.6688 0.6547 0.9864; 0.8505 0.9182 0.9607"}}, "run_times": ["one route's r²SCAN+rVV10 relaxations and elastic bands in our DFT code, with starts and steps from PET-MAD (96 atoms): 545 s on 8 vCPUs (AMD EPYC).", "a search for paths with PET-MAD, and its r²SCAN+rVV10 saddles in our DFT code, 2 runs (96 atoms): 2,290 to 7,377 s each on 16 vCPUs (AMD EPYC, AMD EPYC 9755).", "r²SCAN+rVV10 single points in our DFT code, with a search for lower electronic states and Bader charges (96 atoms): 587 s on 16 vCPUs (Intel Xeon).", "the phases, bands and saddle relaxed again in r²SCAN, in our DFT code, with steps from PET-MAD (96 atoms): 499 s on 8 vCPUs (AMD EPYC).", "r²SCAN single points in our DFT code, with a search for lower electronic states (96 atoms): 161 s on 16 vCPUs (AMD EPYC).", "the phases, bands and saddle relaxed again in PBEsol, in our DFT code, with steps from PET-MAD (96 atoms): 442 s on 8 vCPUs (Intel Xeon).", "PBEsol single points in our DFT code, with a search for lower electronic states (96 atoms): 71 s on 16 vCPUs (Intel Xeon).", "the phases, bands and saddle relaxed again in LDA, in our DFT code, with steps from PET-MAD (96 atoms): 667 s on 8 vCPUs (Intel Xeon).", "LDA single points in our DFT code, with a search for lower electronic states (96 atoms): 31 s on 16 vCPUs (AMD EPYC).", "HSE06 single points in our DFT code, with a search for lower electronic states (96 atoms): 2,266 s on 16 vCPUs (Intel Xeon).", "r²SCAN+rVV10 single points in our DFT code, with a search for lower electronic states and Berry phases (96 atoms): 239 s on 16 vCPUs (AMD EPYC).", "r²SCAN single points in our DFT code, with a search for lower electronic states and Berry phases (96 atoms): 925 s on 16 vCPUs (Intel Xeon).", "PBEsol single points in our DFT code, with a search for lower electronic states and Berry phases (96 atoms): 105 s on 16 vCPUs (AMD EPYC).", "LDA single points in our DFT code, with a search for lower electronic states and Berry phases (96 atoms): 69 s on 16 vCPUs (AMD EPYC)."]}